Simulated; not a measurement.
{"formula": "Nb2S9", "space_group": "P-1", "property": "point defect", "of": {"defect": "interstitial H"}, "method": {"name": "r²SCAN+rVV10 supercell at one k-point, searched from several starting structures in PBEsol, corrected for its size, and set against HSE06's band edges", "program": "VASP 6.6.1, with our DFT code for the band edges and the permittivity, and pydefect 0.10.1 for the correction"}, "notes": ["Charges from +1 to −1 were calculated, in a supercell of 66 atoms whose images lie 11.2 Å apart. There, at one mean-value k-point, away from Γ, VASP relaxed 14 defect structures with PBEsol, and then, with r²SCAN+rVV10, the best at each charge that the defect held. A relaxation stops, often at its first step in the second functional, once it is predicted to gain under 4 meV more in the first or 8 meV in the second, and that gain is counted. One that runs out of steps may have up to 50 meV left. The size correction (after Kumagai and Oba) uses a static permittivity of 5.3 to 9.1 by axis.", "The remaining notes are on the crystal's structure and ground state.", "The gap in r²SCAN+rVV10 is typically 20 to 30% too narrow, by our tests."], "caution": "Some of these results are doubtful; see the notes after them.", "structure": {"cell": {"a": 7.793, "b": 8.143, "c": 7.886, "alpha": 98.66, "beta": 91.12, "gamma": 94.31}, "sites": [["Nb", "2i", 0.0921, 0.1371, 0.1006], ["Nb", "2i", 0.4133, 0.3958, 0.3591], ["S", "2i", 0.0087, 0.5847, 0.7934], ["S", "2i", 0.0323, 0.8592, 0.1928], ["S", "2i", 0.0916, 0.3104, 0.4102], ["S", "2i", 0.1781, 0.0031, 0.8114], ["S", "2i", 0.2301, 0.4304, 0.084], ["S", "2i", 0.3503, 0.6933, 0.4632], ["S", "2i", 0.3978, 0.0927, 0.2061], ["S", "2i", 0.4258, 0.3343, 0.6635], ["S", "2i", 0.4398, 0.7371, 0.8947]], "relaxed_in": "r²SCAN+rVV10", "starting_structure": "a guess, made by putting other elements into another crystal's structure, and relaxing or resizing it with learned potentials"}, "values": {"host_band_gap_eV": 2.04, "stable_charges": [1, 0, -1], "transition_levels": [{"charges": "+1/0", "above_valence_band_eV": 0.31, "below_conduction_band_eV": 1.73}, {"charges": "0/-1", "above_valence_band_eV": 0.7, "below_conduction_band_eV": 1.34}], "formation_energy_with_fermi_level_at_valence_band_top_eV": {"+1": 0.35, "0": 0.66, "-1": 1.36}, "formation_energy_with_fermi_level_in_mid_gap_eV": 0.34, "growth_for_these_energies": {"favours_the_defect": "most", "chemical_potentials_from_elements_at_0_K_eV": {"H": -0.71}, "in_equilibrium_with": ["H₂ gas at 1000 K and 1 bar"]}, "unpaired_electrons": {"+1": 0, "0": 1, "-1": 0}, "capture_of_a_carrier": {"charge_before": 0, "captures": "electron", "zero_phonon_line_eV": 1.34, "relaxation_energy_eV": 0.19, "mean_phonon_energy_meV": 34, "huang_rhys_factor": 5.7, "classical_barrier_to_nonradiative_capture_eV": 1.7, "emission_peak_if_radiative_eV": 1.14, "emission_width_at_300_K_eV": 0.25}}, "ground_state": {"method": "r²SCAN+rVV10", "program": "our DFT code", "energy_above_hull_meV_per_atom": 26, "magnetic_order": "none"}, "notes_on_the_results": {"notes": ["Aligned by the mean electrostatic potential, HSE06's valence-band top lies 0.35 eV below r²SCAN+rVV10's, and its conduction-band bottom 0.37 eV above r²SCAN+rVV10's, whose gap is 1.33 eV with the supercell's settings. Unless it is said below, a deep level stays put while those edges move, so its depth changes by that edge's shift.", "At a charge of +1, it has 1 S at 1.43 Å, and one S atom has moved 0.8 Å away from it. At a charge of 0, with one unpaired electron and 72% of the atoms' spin on two Nb, it has 1 S at 1.35 Å. At a charge of −1, it has 1 S at 1.36 Å, and one S atom has moved 0.7 Å away from it.", "At a charge of 0 the defect can capture an electron from the conduction-band bottom, which frees 1.34 eV. The atoms then move, by 1.5 amu^½ Å in mass-weighted distance, and give 0.19 eV to phonons, so the emission peaks at 1.14 eV. Of that relaxation, 0.03 eV is the correction for the cell's size, mostly for the ions' polarisation beyond it. The motion and its forces are only those within the cell. By the forces that set off that motion, the phonons' mean energy is 34 meV, and so the Huang–Rhys factor is 5.7. That makes the band 0.19 eV wide at half its height in the cold, and 0.25 eV at 300 K. The two states' parabolas cross 1.7 eV up, which is the classical barrier to capture without light. Any error in HSE06's gap passes into these energies. Stiff modes rule the phonons' mean energy, so the Huang–Rhys factor is a lower bound. The electron is taken from its band's edge, though by this method it first traps itself in this crystal, by 0.58 eV, which would lower the zero-phonon line by as much. In our tests in GaN, this method's emission peaks were 0.15 to 0.9 eV too low.", "H is bonded at −1 as it is at +1, so it isn't a hydride there, and the two electrons are on the host.", "H₂ is taken as no richer than at 1000 K and 1 bar, and all else is at 0 K. Steam and hydrogen's other gaseous compounds are counted only as solids at 0 K, so in a crystal that hydrogen reduces easily the true formation energy is higher. With the Fermi level less than 0.68 eV below the conduction-band bottom its energy is below zero, so it would form until it had pushed the Fermi level back.", "The level (+1/0) lies inside r²SCAN's own valence band, and would leave the gap if it moved with that edge to HSE06's. Only its likeliest places were calculated, so a lower one may have been missed. Only the nearest neighbours are listed, so longer bonds may be left out."], "on_the_method": {"known_error": "This sort of defect wasn't checked systematically, but donors' levels deeper than 0.1 eV were 0.4 eV from measured ones on average, and anion vacancies' 0.6 eV; formation energies were 0.5 eV off for Schottky and Frenkel pairs, nearly all in halides, and a like calculation of neutral oxygen vacancies was 0.8 eV off."}}, "run_times": {"this_property": ["Our DFT code, r²SCAN single point (22 atoms, 3×3×3 k-mesh): 8 s on 4 vCPUs (AMD EPYC).", "Our DFT code, r²SCAN single point (22 atoms, 90 k-points): 12 s on 16 vCPUs (AMD EPYC).", "Our DFT code, r²SCAN single point with band energies, 3 runs (22 atoms, 3×3×3 k-mesh): from 7 s (bands at 15 k-points) to 18 s (bands at 107 k-points) on 16 vCPUs (AMD EPYC), summing to 35 s.", "Our DFT code, HSE06 single point with band energies (22 atoms, 36 k-points, bands at 3 k-points): 4.4 min on 32 vCPUs (AMD EPYC).", "Our DFT code, r²SCAN single point with band energies (22 atoms, 48 k-points, bands at 4 k-points): 10 s on 16 vCPUs (AMD EPYC).", "Our DFT code, r²SCAN DFPT Γ-point phonons, permittivity and Born charges with their ground state (22 atoms, 48 k-points, further k-points of its own for the field's response): 2.6 min on 16 vCPUs (AMD EPYC).", "pydefect, finite-size charge corrections, 16 runs: 2 to 4 s each on 4 vCPUs (AMD EPYC), summing to 51 s.", "Its runs, timed or not, include those on the perfect crystal, and any on an element, but not those behind its hull of competing phases."]}}